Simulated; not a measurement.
{"property": "core-level binding energies and their shifts (XPS)", "surface": "Ru(0001), with a quarter layer of O in hcp hollows (2×2)", "species": "What this step leaves on the surface.", "step": "Dissociative adsorption, on Ru(0001), with a quarter layer of O in hcp hollows (2×2): N₂H₄ dissociates at a bond to H", "equation": "N₂H₄ → NHNH₂* + H*", "notation": "A star marks what is bound to the surface.", "molecules": ["N₂H₄, hydrazine"], "structure_from": "r²SCAN+rVV10 in our DFT code relaxed it, after a search with a learned potential. In that functional the step's energy is -2.33 eV, where a negative one is downhill. That doesn't show that the step occurs, and the product may have lower forms.", "series": ["Core levels after a step on several surfaces: N₂H₄ dissociates at a bond to H, changing the surface", "Core levels after a step on Ru(0001), with a quarter layer of O in hcp hollows (2×2): HY dissociates at a bond to H, changing the molecule HY"], "slab": "The slab was cut from the bulk crystal, with 4 atomic layers. The lowest 2 are held at the bulk's places. Here its cell has 64 Ru, 4 O, 2 N and 4 H in all, on 1.01 nm², which makes 0.99 of the added species per nm².", "definition": "A binding energy is the energy that takes one electron out of that atom's core shell, with the other electrons relaxed and the nuclei held, as in the main line of an X-ray photoelectron spectrum (XPS). It counts from the Fermi level. For a shift from a gas, the clean face's work function is added. A shift is this line less the other, so that a positive one is a higher binding energy. Its initial-state part is the change in the depth of the shell's Kohn–Sham level without a hole, and its final-state part is the rest, which is negative where the hole is better screened. Satellites, multiplets and vibrations are left out.", "method": "Plane-wave PAW DFT in VASP 6.6.1, in r²SCAN, RPBE and PBEsol, all on that one structure, with a cutoff of 450 eV, real-space projectors, Gaussian smearing of 0.15 eV, a shifted 3×3 mesh, and the Coulomb kernel cut off across the vacuum. The PAW files are Ru, O, N_GW and H. Each energy is the difference of two self-consistent total energies, with and without the hole (ΔSCF). The hole is spherical and has no spin, and the rest of the core is frozen. The runs have no spin. The electron goes to the Fermi level. Our own classical correction, for a charge and its mirror image with the calculated dipole, takes out the repulsion of the hole's periodic images. Charges are Bader's, from critic2, and count the hole's own. They're only a rough guide to a shift, since a hole makes its atom's basin swell, and the border between two atoms of one element moves easily. So a species' gain of Bader electrons overstates what the hole draws from the slab, most of all where its atom is bonded to the surface. A bond here is a distance within about 0.4 Å of the sum of two covalent radii.", "scale": "The calculation gives only differences, so each functional is made to match one measured line of each element, which no shift depends on: N 1s at 405.52 eV in NH3 gas (as given by Jana and Herbert, 2023); Ru 3d5/2 at 280 eV from the Fermi level in ruthenium (as given by the X-Ray Data Booklet).", "known_errors": "Our lab check was on faces of metals, clean and with atoms or small molecules. r²SCAN missed 19 measured shifts of the substrate's own top atoms by 0.07 eV on average, or 20% of their mean size (RPBE by 0.06 eV and PBEsol by 0.06 eV), and by 0.1 at most, and had the right sign in 15 of the 15 of 0.2 eV or more. It missed 34 binding energies by 0.20 eV on average, or 0.05% (RPBE by 0.26 eV and PBEsol by 0.27 eV), and by 0.7 at most. In a change of those from one species or surface to another it missed by 0.29 eV, or 23% of the changes' mean size. That met our own marks. On the molecules by which we chose the PAW files, r²SCAN's shifts differed on average from those of all-electron PySCF, whose whole core relaxes, by 0.04 eV for N (1%; 8 molecules; 0.02 eV in the final-state part alone) and 0.34 eV for Ru (5%; 3 molecules; 0.07 eV in the final-state part alone). In tests on Al, Cu or Ru, a line moved by 0.02 eV on average and 0.07 at most with the holes twice as far apart, at the same coverage (6 holes, in PBEsol); by 0.01 eV on average and 0.02 at most with a finer k-mesh (6 holes, in PBEsol); by 0.04 eV on average and 0.14 at most with a cutoff of 600 eV and exact projectors (6 holes, in r²SCAN). At the top of a tall species the holes' distance moved one by 0.11 eV. No thicker slab of a metal was tested. No shift of a surface species from a free molecule was checked against measurements, and such a one also has the error of the face's vacuum level. The lines are for this coverage, and include the field of the species in the other cells. In three PBEsol tests outside metals, a quarter of the coverage moved a line by 0.14 to 0.37 eV, or 14 to 27% of the species' change to the vacuum level. A line also depends on its structure: bonds 0.02 Å shorter moved one molecule's Hf 4f by 0.22 eV.", "substrate": {"about": "Its own lines are of a hole in a supercell of 96 atoms of the bulk crystal, at the slab's calculated lattice. The scales' crystals have lattices of their own, so even a pure metal's line can differ a little from the one that sets its scale.", "binding_energy_eV": {"Ru 3d5/2": {"r²SCAN": 279.99, "RPBE": 280.0, "PBEsol": 279.99}}, "clean_face's_work_function_eV": {"r²SCAN": 5.21, "RPBE": 5.02, "PBEsol": 5.3}, "work_function_with_the_species_in_r²SCAN_eV": 4.19}, "lines": [{"line": "N 1s", "atom": "N1", "which_is": "N in H3N2, bonded to H and N, and to 2 Ru of the surface", "atoms_like_it_with_itself": 1, "bond_lengths_ang": {"H": [1.02], "N": [1.44], "surface Ru": [2.08, 2.08]}, "height_over_the_clean_face's_outermost_heavy_atom_ang": 0.5, "binding_energy_eV": {"r²SCAN": 399.32, "RPBE": 399.38, "PBEsol": 399.52}, "shifts": [{"from": "free N2H4's N bonded to 2 H and N", "eV": {"r²SCAN": -1.43, "RPBE": -1.53, "PBEsol": -1.18}, "initial-state_part_in_r²SCAN_eV": 2.93, "final-state_part_in_r²SCAN_eV": -4.36}], "in_r²SCAN": {"bader_charge_without_and_with_the_hole_e": [-0.72, -0.82], "species'_gain_of_bader_electrons_with_the_hole": 0.69, "correction_for_the_hole's_images_already_included_eV": -0.01}}, {"line": "N 1s", "atom": "N2", "which_is": "N in H3N2, bonded to 2 H and N, and to Ru of the surface", "atoms_like_it_with_itself": 1, "bond_lengths_ang": {"H": [1.02, 1.02], "N": [1.44], "surface Ru": [2.19]}, "height_over_the_clean_face's_outermost_heavy_atom_ang": 0.9, "binding_energy_eV": {"r²SCAN": 400.58, "RPBE": 400.61, "PBEsol": 400.65}, "shifts": [{"from": "free N2H4's N bonded to 2 H and N", "eV": {"r²SCAN": -0.16, "RPBE": -0.3, "PBEsol": -0.05}, "initial-state_part_in_r²SCAN_eV": 3.41, "final-state_part_in_r²SCAN_eV": -3.57}], "in_r²SCAN": {"bader_charge_without_and_with_the_hole_e": [-0.81, -0.96], "species'_gain_of_bader_electrons_with_the_hole": 0.58, "correction_for_the_hole's_images_already_included_eV": -0.02}}, {"line": "Ru 3d5/2", "atom": "Ru3", "which_is": "surface Ru bonded to O and 9 Ru, and to N of the species", "atoms_like_it_with_itself": 2, "bond_lengths_ang": {"O": [2.05], "Ru": "2.57 to 2.87", "species N": [2.08]}, "height_over_the_clean_face's_outermost_heavy_atom_ang": -1.1, "binding_energy_eV": {"r²SCAN": 280.33, "RPBE": 280.31, "PBEsol": 280.31}, "shifts": [{"from": "the substrate's own line", "eV": {"r²SCAN": 0.33, "RPBE": 0.31, "PBEsol": 0.32}, "initial-state_part_in_r²SCAN_eV": 0.31, "final-state_part_in_r²SCAN_eV": 0.02}], "in_r²SCAN": {"bader_charge_without_and_with_the_hole_e": [0.38, 0.06], "correction_for_the_hole's_images_already_included_eV": 0.0}}, {"line": "Ru 3d5/2", "atom": "Ru4", "which_is": "surface Ru bonded to H, O and 9 Ru", "atoms_like_it_with_itself": 2, "bond_lengths_ang": {"H": [1.89], "O": [2.02], "Ru": "2.55 to 2.85"}, "height_over_the_clean_face's_outermost_heavy_atom_ang": -1.1, "binding_energy_eV": {"r²SCAN": 280.07, "RPBE": 280.06, "PBEsol": 280.05}, "shifts": [{"from": "the substrate's own line", "eV": {"r²SCAN": 0.08, "RPBE": 0.06, "PBEsol": 0.06}, "initial-state_part_in_r²SCAN_eV": 0.15, "final-state_part_in_r²SCAN_eV": -0.07}], "in_r²SCAN": {"bader_charge_without_and_with_the_hole_e": [0.27, -0.05], "correction_for_the_hole's_images_already_included_eV": 0.0}}, {"line": "Ru 3d5/2", "atom": "Ru5", "which_is": "surface Ru bonded to 9 Ru, and to N of the species", "atoms_like_it_with_itself": 1, "bond_lengths_ang": {"Ru": "2.57 to 2.72", "species N": [2.19]}, "height_over_the_clean_face's_outermost_heavy_atom_ang": -1.2, "binding_energy_eV": {"r²SCAN": 279.66, "RPBE": 279.69, "PBEsol": 279.71}, "shifts": [{"from": "the substrate's own line", "eV": {"r²SCAN": -0.33, "RPBE": -0.31, "PBEsol": -0.28}, "initial-state_part_in_r²SCAN_eV": -0.32, "final-state_part_in_r²SCAN_eV": -0.01}], "in_r²SCAN": {"bader_charge_without_and_with_the_hole_e": [0.14, -0.17], "correction_for_the_hole's_images_already_included_eV": 0.0}}, {"line": "Ru 3d5/2", "atom": "Ru6", "which_is": "surface Ru bonded to H and 9 Ru", "atoms_like_it_with_itself": 1, "bond_lengths_ang": {"H": [1.85], "Ru": "2.57 to 2.74"}, "height_over_the_clean_face's_outermost_heavy_atom_ang": -1.2, "binding_energy_eV": {"r²SCAN": 279.52, "RPBE": 279.54, "PBEsol": 279.55}, "shifts": [{"from": "the substrate's own line", "eV": {"r²SCAN": -0.47, "RPBE": -0.45, "PBEsol": -0.44}, "initial-state_part_in_r²SCAN_eV": -0.39, "final-state_part_in_r²SCAN_eV": -0.08}], "in_r²SCAN": {"bader_charge_without_and_with_the_hole_e": [0.04, -0.25], "correction_for_the_hole's_images_already_included_eV": 0.0}}], "agreement_of_the_functionals": {"shifts_whose_sign_they_agree_on": 4, "shifts_whose_sign_they_disagree_on": 0, "other_shifts_within_0.1_eV_of_zero_in_one_or_more": 2, "their_mean_span": "0.12 eV, or 26% of the shifts' mean size"}, "clean_face's_top_atoms'_binding_energies_in_r²SCAN_eV": ["Ru bonded to O and 9 Ru, 1.1 Å deep: 280.10", "Ru bonded to 9 Ru, 1.2 Å deep: 279.49", "Ru bonded to 12 Ru, 3.2 Å deep: 280.20"], "structure": {"about": "In Å, with z along the outward normal. The atoms with lines are numbered, and the rest of the species and the slab's nearest atoms follow.", "cell_ang": [[10.788, 0.0, 0.0], [-5.394, 9.343, 0.0], [0.0, 0.0, 19.0]], "atoms": ["N1 0.00 0.00 0.00", "N2 1.21 -0.70 0.33", "Ru3 -0.88 -0.97 -1.61", "Ru4 -4.86 -3.45 -1.63", "Ru5 1.82 -1.05 -1.75", "Ru6 -3.57 -1.04 -1.74", "H -0.51 0.29 0.83", "H 1.00 -1.55 0.85", "H 1.85 -0.10 0.85", "H -3.58 -2.51 -0.62", "O -6.33 -2.61 -0.52", "O -0.81 -2.70 -0.50", "Ru 0.40 1.25 -1.61", "Ru -3.57 -5.65 -1.67", "Ru -2.20 -0.28 -3.78", "Ru 1.83 -2.64 -3.77", "Ru 3.20 -0.27 -3.77", "Ru -3.57 -2.65 -3.76", "Ru -4.95 -0.27 -3.77", "O -3.49 -7.26 -0.51", "Ru 0.44 -0.26 -3.78", "Ru -2.28 -3.45 -1.63", "Ru -2.20 1.26 -1.72", "Ru -4.90 -4.93 -3.78", "Ru -6.26 -5.72 -1.77", "Ru -5.00 1.22 -1.67", "Ru -6.27 -0.97 -1.67", "Ru 3.09 -3.45 -1.68", "Ru 0.56 -3.46 -1.69", "Ru 3.27 1.24 -1.69", "Ru -6.27 -2.62 -3.82", "Ru -0.88 -2.62 -3.81", "O -3.59 2.06 -0.52"]}, "run_times": ["the ground state of a slab in VASP, in PBEsol and then RPBE and then r²SCAN (74 atoms): 1,436 s on 16 vCPUs (Intel Xeon).", "a core hole of a slab in VASP, in PBEsol and then RPBE and then r²SCAN, 6 runs (74 atoms): 1,363 to 2,198 s each on 16 vCPUs (AMD EPYC, Intel Xeon)."]}